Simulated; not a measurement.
{"formula": "AsTeO5", "space_group": "C2/c", "property": "lattice thermal conductivity", "of": {"temperature_K": 300}, "method": {"name": "harmonic phonons by finite displacements in r²SCAN", "program": "Our DFT code for the forces and phonopy 4.13 for the interpolation, with our own scripts for the force constants and sums", "known_error": "In our tests of r²SCAN, 11 of 136 crystals with a measured structure had an imaginary mode, and in 7 crystals whose lowest mode was at 20i to 73i cm⁻¹, VASP's lay within 9 cm⁻¹ of it."}, "notes": ["The electrons are smeared by 0.15 eV, which weakens any anomaly that comes from the Fermi surface.", "In a metal an imaginary mode can depend on the functional: in our test on a compound without moments, one of about 70i cm⁻¹ in r²SCAN was a real 75 in PBEsol.", "The k-points can move a metal's low modes far: in our tests a denser mesh raised one by half in one metal, and made a large imaginary one real in another.", "Wavevectors q are in the reciprocal axes of the conventional cell. After ≡ comes the shortest equivalent one.", "The values leave out spin–orbit coupling."], "caution": "Some of these results are doubtful; see the notes after them.", "values": {"conductivity_W_per_m_K": null}, "structure": {"cell": {"a": 7.009, "b": 8.656, "c": 7.442, "beta": 115.43}, "sites": [["As", "4e", 0, 0.3258, 0.25], ["Te", "4a", 0, 0, 0], ["O", "4e", 0, 0.9299, 0.25], ["O", "8f", 0.1024, 0.2159, 0.1236], ["O", "8f", 0.1892, 0.4384, 0.4198]], "relaxed_in": "r²SCAN", "starting_structure": "a calculated one from the Alexandria database"}, "ground_state": {"method": "r²SCAN", "program": "our DFT code", "energy_above_hull_meV_per_atom": 85, "magnetic_order": "none"}, "notes_on_the_results": {"notes": ["No conductivity was calculated, since the Boltzmann equation needs every phonon to be real.", "The imaginary modes weren't calculated again with more k-points, although too few can make one where the bands are steep.", "There are imaginary modes at 3 of the 6 wavevectors that were calculated. The lowest calculated mode is 622i cm⁻¹ at the zone-boundary point q = (1, 0, 0) ≡ (0, 1, 0). It has 100% of its kinetic energy on O. O moves furthest. So the crystal, as calculated, would distort at 0 K.", "The remaining notes are on the crystal's structure and ground state.", "By the formula's charges, its Te has a partly filled s shell, so in the real crystal those ions may split into two valences and open a gap. In our tests BaBiO₃, SrBiO₃ and BiO₂ were metals with one Bi site, but had gaps in lower forms with two."]}, "run_times": {"this_property": ["Our DFT code, r²SCAN single point, 108 runs: from 10 s (14 atoms, 240 k-points) to 44 s (28 atoms, 120 k-points) on 16 vCPUs (AMD EPYC), summing to 49 min.", "phonopy, phonon spectrum and thermal properties from given force constants (14 atoms): 2 s on 4 vCPUs (AMD EPYC).", "phonopy, phonon density of states from given force constants (14 atoms): 2 s on 4 vCPUs (AMD EPYC).", "Together these used 13 vCPU-hours."]}}